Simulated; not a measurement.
{"formula": "SrH2", "space_group": "Pnma", "property": "relaxed structure and ground state", "method": {"name": "revPBE+D3", "program": "dft", "in_general": "The crystal is relaxed with density functional theory in a plane-wave PAW code, using revPBE+D3, with spin. That is revPBE, a GGA functional, with the D3(BJ) correction for dispersion forces. DFT starts from a learned potential's guess (PET-MAD or PET-OMat) where that lies near the starting structure, and from the starting structure too where the guess goes far. A few collinear magnetic orders are tried wherever a moment survives, and the relaxation keeps the starting symmetry unless such an order lowers it. All this is at 0 K, for perfectly ordered crystals, without zero-point energy, spin–orbit coupling or a Hubbard U."}, "values": {"volume_Å3_per_atom": 14.32, "density_g_per_cm3": 3.46, "formation_energy_eV_per_atom": -0.611, "band_gap_eV": 3.19, "least_direct_gap_eV": 3.95, "magnetic_order": "none"}, "structure": {"cell": {"a": 6.247, "b": 3.813, "c": 7.215}, "sites": [["Sr", "4c", 0.2403, 0.25, 0.1109], ["H", "4c", 0.3532, 0.25, 0.4277], ["H", "4c", 0.4738, 0.25, 0.8193]], "relaxed_in": "revPBE+D3", "starting_structure": "a measured one, of the deuterated compound, from the Crystallography Open Database", "before_relaxation": {"space_group": "Pnma", "cell": {"a": 6.361, "b": 3.857, "c": 7.303}, "sites": [["Sr", "4c", 0.2393, 0.25, 0.1105], ["H", "4c", 0.37, 0.25, 0.42], ["H", "4c", 0.45, 0.25, 0.83]]}}, "measured": ["Measured at 293 K: a = 6.361 Å, b = 3.857 Å and c = 7.303 Å (European Journal of Solid State and Inorganic Chemistry 33, 453, 1996; COD 4030810). That crystal had deuterium in place of hydrogen. The relaxed volume is 4.1% smaller. In the measured cell, the relaxed fractional coordinates put every atom but H within 0.01 Å of its measured place, and every H within 0.17 Å."], "notes_on_the_results": {"notes": ["Relaxed SrH₂: space group Pnma, 12 atoms in the primitive cell, 14.32 Å³ per atom, 3.46 g/cm³", "Neighbours: Sr has 9 H at 2.39 to 2.77 Å. H1 has 4 Sr (3 at 2.39 and 1 at 2.43 Å). H2 has 5 Sr (1 at 2.56, 2 at 2.66 and 2 at 2.77 Å). The shortest Sr–Sr distance is 3.71 Å.", "DFT ends in this structure both from the starting structure and from a learned potential's guess.", "Formation energy: −0.611 eV per atom, from fcc Sr (space group Fm-3m) and H₂ molecules.", "Magnetism: no moments survive from a start with parallel spins.", "Band gap (revPBE+D3): 3.19 eV, indirect, from Γ to a point near k = (0.46, 0.36, 0). The least direct gap is 3.95 eV, at a point near k = (0, 0, 0.26). Here k is in the reciprocal axes of the conventional cell."]}, "run_times": {"this_calculation": ["revPBE+D3 single point, 3 runs (12 atoms): from 6 s (54 k-points, spin-polarised) to 6 s (224 k-points) on 4 vCPUs (Intel Xeon), summing to 18 s.", "revPBE+D3 relaxation, 2 runs (12 atoms): 5 s (45 k-points, 5 steps) and 6 s (54 k-points, 6 steps) on 4 vCPUs (Intel Xeon).", "revPBE+D3 single point with band energies, 2 runs (12 atoms, 48 k-points): 5 s (bands at 31 k-points) and 8 s (bands at 88 k-points) on 4 vCPUs (Intel Xeon).", "s-dftd3, D3 dispersion energies at several volumes (12 atoms): 1 s on 4 vCPUs (Intel Xeon).", "Together these used 2.9 vCPU-minutes."]}}